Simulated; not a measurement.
{"formula": "Sr4CuZnW2O12", "space_group": "P4/m", "property": "magnetic ordering temperature, exchange couplings and magnons", "method": {"name": "r²SCAN+U (U = 3 eV on Cu and 3 eV on W) fit to collinear orders' energies, with a classical Monte Carlo", "program": "The DFT code and UppASD 6.0.2", "known_error": "Our tests had too few crystals with such spins to give its error."}, "notes": ["The couplings are from the energies of collinear orders, with the relaxed crystal held. 10 runs were made, in cells of up to 40 atoms. The k-meshes have 18 to 27 points.", "Without a U, this fit gave KCuF₃ five times its measured temperature, so with spins on Cu its temperatures may be far too high.", "The Curie–Weiss temperature is much rougher than an ordering temperature, and can have the wrong sign where couplings compete.", "A coupling's neighbours are the number of such pairs that an atom of its first site has, on average.", "With the same couplings, quantum spins S would have mean-field and Curie–Weiss temperatures (S + 1)/S times as large as these classical ones.", "With a U the couplings and magnons may still be too strong. Classical spins order too low, which can hide that in the temperature.", "The values leave out spin–orbit coupling.", "The remaining notes are on the crystal's structure and ground state.", "In our tests on ten oxides and oxychlorides of divalent Cu, the gap in r²SCAN with a U missed measured ones by 0.4 eV on average, and was from 1.0 too narrow to 0.4 too wide.", "r²SCAN+U can choose the wrong magnetic order, or give one to a crystal that really has none."], "caution": "Some of these results are doubtful; see the notes after them.", "structure": {"cell": {"a": 5.484, "c": 8.277}, "sites": [["Sr", "4i", 0, 0.5, 0.2507], ["Cu", "1a", 0, 0, 0], ["Zn", "1d", 0.5, 0.5, 0.5], ["W", "1b", 0, 0, 0.5], ["W", "1c", 0.5, 0.5, 0], ["O", "2g", 0, 0, 0.2691], ["O", "2h", 0.5, 0.5, 0.2328], ["O", "4j", 0.2162, 0.2958, 0], ["O", "4k", 0.1938, 0.7092, 0.5]], "relaxed_in": "r²SCAN+U (U = 3 eV on Cu and 3 eV on W)", "starting_structure": "a calculated one from the Materials Project"}, "values": {"neel_temperature_K": 22, "mean_field_temperature_K": 50, "curie_weiss_temperature_K": -58, "model_keeps_the_order": true, "magnon_bandwidth_meV": 28, "fastest_magnon_speed_km_per_s": 23, "mean_spins_with_what_they_induce_μB": {"Cu": 1.0}, "chief_couplings": [{"pair": "Cu–Cu", "distance_Å": 5.48, "neighbours": 4, "spins": "half opposed", "J_meV": -0.53}, {"pair": "Cu–Cu", "distance_Å": 7.76, "neighbours": 4, "spins": "opposed", "J_meV": -3.21}]}, "ground_state": {"method": "r²SCAN+U", "program": "dft", "energy_above_hull_meV_per_atom": 11, "magnetic_order": "antiferromagnetic"}, "notes_on_the_results": {"notes": ["They are fitted to E = −Σ J e·e over pairs of unit vectors, so a positive J favours parallel spins. There are 3 couplings, out to 8.3 Å, which take in those of longer bonds. Of the couplings, 1 is too small to tell from none, and taken as none. The fit misses the energies by 0.02 meV per spin, where those energies span 14 meV per spin.", "All of one atom's couplings add up to: Cu +12.8 meV. In such a sum each counts as positive where it favours this order. In the model, parallel spins lie 14 meV per spin above this order, with the structure held.", "In the model this order is stable against every small turn, so no spiral, canting or other order lies lower.", "In one direction its order has next to no stiffness, since its layers or chains are hardly coupled or since couplings cancel, and a lone layer or chain of such spins never quite orders. So the Monte Carlo's figure is only an estimate: the temperature at which the order spreads across the finite sample that was simulated, or across one of its layers. Whether and where the real crystal orders would depend on its anisotropy and on quantum fluctuations, which are left out.", "The magnons are from linear spin-wave theory without anisotropy. The long waves' speed in the slowest direction couldn't be settled."]}, "run_times": {"this_property": ["r²SCAN+U single point, 8 runs (40 atoms, spin-polarised): from 14 s (3×3×3 k-mesh) to 27 s (24 k-points) on 16 vCPUs (AMD EPYC), summing to 2.6 min.", "r²SCAN+U single point, 2 runs (40 atoms, 18 k-points, spin-polarised): 37 to 45 s each on 4 vCPUs (AMD EPYC).", "UppASD, classical Heisenberg Monte Carlo temperature scan with the model's ground state and spin waves (2 spins and 8 couplings per cell, supercells of some thousands of spins): 23 s on 16 vCPUs (AMD EPYC).", "Together these used 53 vCPU-minutes."]}}